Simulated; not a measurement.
{"formula": "Cu2CdGeTe3S", "space_group": "Cm", "property": "second-order optical susceptibility", "method": {"name": "r²SCAN perturbation theory to third order, for the electrons at low frequency with the ions held, on the structure from r²SCAN+rVV10", "program": "The DFT code, with our own scripts for the figures over directions", "known_error": "The error of these figures isn't known, since our tests against measurement counted no such run."}, "notes": ["The response has local fields but no excitons, and keeps r²SCAN's own gap, which is about 0.2 eV on its k-mesh, though a mesh can miss the band edges.", "Copper's filled 3d levels lie too high in r²SCAN, which often makes the gap far too narrow, so the electrons' response may be several times too large.", "If spin–orbit coupling, which this response leaves out, makes the real gap narrower than r²SCAN's is without it, the electrons' response is probably larger, and if it closes or inverts the gap these values don't hold.", "The remaining notes are on the crystal's structure and ground state.", "The ground state's two gaps alone don't show whether spin–orbit coupling has inverted the bands.", "r²SCAN+rVV10 puts Cu's and Ag's filled d levels too high, so such a compound's gap is typically 0.6 to 1.1 eV too narrow, and can close."], "caution": "Some of these results are doubtful; see the notes after them.", "values": {"powder_d_pm_per_V": null, "largest_d_with_pump_and_harmonic_polarised_alike_pm_per_V": null}, "structure": {"cell": {"a": 8.445, "b": 8.477, "c": 7.086, "beta": 125.56}, "sites": [["Cu", "4b", 0, 0.2242, 0], ["Cd", "2a", 0.4713, 0, 0.4572], ["Ge", "2a", 0.0076, 0, 0.4664], ["Te", "2a", 0.6253, 0, 0.1921], ["Te", "4b", 0.1309, 0.2377, 0.7524], ["S", "2a", 0.0962, 0, 0.2144]], "relaxed_in": "r²SCAN+rVV10", "starting_structure": "a calculated one from the Open Quantum Materials Database"}, "ground_state": {"method": "r²SCAN+rVV10", "program": "dft", "energy_above_hull_meV_per_atom": 34, "magnetic_order": "none"}, "notes_on_the_results": {"notes": ["This run failed a check, so its figures are only in these notes, as calculated, and aren't given as values. In r²SCAN+rVV10 the gap is only 0.21 eV, under our limit of 0.3 eV, below which a response of third order may be far off. In r²SCAN+rVV10 the least direct gap is only 0.26 eV, under our limit of 0.7 eV, below which a response of third order depends strongly on the gap, and may not be converged.", "d = χ⁽²⁾/2 in pm/V, with x along a, y along b and z normal to both: d₃₁ = −669, d₃₂ = +499, d₃₃ = −358, d₁₃ = −343, d₁₁ = −276, d₁₂ = −79.7, and symmetry gives the rest.", "Kurtz and Perry's root mean square over orientations, as for a powder, is 604 pm/V. With the pump and its harmonic polarised alike, d reaches 1304 pm/V, at θ = 48° from z and φ = 0° from x.", "The electrons' refractive index at low frequency is 3.465 for light polarised at θ = 88° from z and φ = 180° from x; 3.623 along b; 3.756 at θ = 2° from z and φ = 0° from x (x lies along a, and z is normal to a and b). Miller's ratio, the powder's d over the cube of the mean susceptibility of 12.1, is 0.343 pm/V. The run bounds its own numerical error at 1.81 pm/V in an entry of d."]}, "run_times": {"this_property": ["r²SCAN DFPT Raman tensors and χ⁽²⁾ with their ground state (8 atoms, 4×4×4 k-mesh, 486-point k-mesh for the density and further k-points of its own for the field's response): 40 min on 16 vCPUs (AMD EPYC)."]}}